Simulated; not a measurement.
{"formula": "Cs3Ce3ThTe8", "space_group": "R-3m", "property": "magnetic ground state among collinear orders", "method": {"name": "r²SCAN+rVV10", "program": "dft", "known_error": "On compounds of Ce, Yb and the actinides in our tests, it told rightly whether a magnet has a net moment or is an antiferromagnet in 29 of 41, and gave moments to 30 of 43 that have no magnetic order. Its competing phases and elements may have used any of our builds. Put on one zero, their energies agreed within 0.13 meV per atom in nine of ten, but about one magnetic run in fifty ended in another state."}, "notes": ["The moments are spins alone, and a site's is that within a sphere whose radius is about 0.4 of its atom's shortest bond.", "The values with spin–orbit coupling rest on a further run, with no atom moved and the spins started along c. All the others leave it out. A small change in Ce's spin doesn't show that the coupling matters little.", "r²SCAN leaves the 4f electron of trivalent Ce at the Fermi level, which can make an insulator a metal. A partly filled 4f shell has several states in r²SCAN, and a calculation can end in one that is up to 0.1 eV per atom above the lowest.", "The moment on Ce is the spin alone, without the orbital moment, which opposes the spin and is usually larger."], "caution": "Some of these results are doubtful; see the notes after them.", "values": {"magnetic_order": "ferromagnetic", "kind_of_order_is_decided_in_this_method": false, "net_moment_μB_per_formula_unit": 3.0, "magnetisation_T": 0.053, "site_moments_μB": {"Ce": 1.04}, "with_spin_orbit": {"sizes_of_spin_moments_μB": {"Ce": 1.03}, "net_spin_moment_μB_per_formula_unit": 2.98}, "without_it_on_the_same_k_points": {"sizes_of_spin_moments_μB": {"Ce": 1.04}, "net_spin_moment_μB_per_formula_unit": 3.0}, "list_of_orders": [{"order": "spins opposed in none of the Ce–Ce pairs at 4.63 Å and all at 9.37 Å", "energy_meV_per_magnetic_atom": -104}, {"order": "spins opposed in 2/3 of the Ce–Ce pairs at 4.63 Å and 2/3 at 9.37 Å", "energy_meV_per_magnetic_atom": -0.8}, {"order": "parallel spins", "energy_meV_per_magnetic_atom": 0}, {"order": "no moments", "energy_meV_per_magnetic_atom": 684}]}, "structure": {"cell": {"a": 9.251, "c": 26.944}, "sites": [["Cs", "9d", 0.5, 0, 0.5], ["Ce", "9e", 0.5, 0, 0], ["Th", "3a", 0, 0, 0], ["Te", "6c", 0, 0, 0.268], ["Te", "18h", 0.164, 0.836, 0.0647]], "relaxed_in": "r²SCAN+rVV10", "starting_structure": "a calculated one from the Alexandria database"}, "ground_state": {"method": "r²SCAN+rVV10", "program": "dft", "energy_above_hull_meV_per_atom": 10}, "notes_on_the_results": {"notes": ["By their coarse meshes of k-points, the list's energies can be several meV off.", "The magnetic order is undecided, since the lowest states are too close to rank with confidence. One of them has a net moment of 1.0 μB per formula unit, and the values are for another.", "This is the lowest state found from four collinear starts. The list's distances and energies, per Ce, are from rougher runs with fewer k-points, on the structure relaxed from parallel spins. With the full k-points, and relaxed only where that promised a gain, the best other state lies within 0.1 meV per Ce of it. In the list, the state at +684 is a metal.", "The rougher runs and the final ones disagree by far more than their k-points explain, so they probably reached different fillings of the orbitals. So the differences from parallel spins in the list aren't couplings of the spins, and the order is in doubt.", "Beside the open 4f shell of trivalent Ce, the gap in r²SCAN+rVV10 usually opens at the 4f levels, and one of this size was typically a third of HSE06's in our tests."]}}